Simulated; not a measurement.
{"formula": "Ta3Ge", "space_group": "I-4", "property": "dilute substitutional solute", "of": {"solute": "B", "on_the_site_of": "Ge"}, "method": {"name": "r²SCAN supercell, relaxed in a fixed cell and corrected for its strain", "program": "dft", "known_error": "In pure non-magnetic metals, plain r²SCAN missed 22 measured heats of solution by 0.13 eV on average and up to 0.5, 32 changes of volume by 0.6 Å³ and up to 3.8, with transition metals' the worst, and 18 bindings with a vacancy by 0.07 eV and up to 0.2, and all three heats at saturation were 0.3 to 0.7 eV too high; no compound was checked."}, "notes": ["One atom of B took the place of one of Ge in a supercell of 48 atoms that repeats every 10.4 Å, and the atoms were relaxed in the fixed cell.", "The values leave out spin–orbit coupling.", "The remaining notes are on the crystal's structure and ground state.", "A real form can lie above another if it is made at high pressure or temperature. DFT can also misrank two forms, as r²SCAN puts rutile above anatase, and hcp Co above bcc."], "structure": {"cell": {"a": 10.354, "c": 5.157}, "sites": [["Ta", "8g", 0.0152, 0.1441, 0.2404], ["Ta", "8g", 0.084, 0.5986, 0.0205], ["Ta", "8g", 0.1893, 0.7151, 0.4903], ["Ge", "8g", 0.0271, 0.2093, 0.7366]], "relaxed_in": "r²SCAN", "starting_structure": "a calculated one from the Materials Project"}, "values": {"replaces": "Ge", "heat_of_solution_from_its_element_eV": -1.18, "chemical_potential_of_the_replaced_atom_for_that_heat_from_its_element_eV": -1.24, "heat_of_solution_at_saturation_eV": 0.83, "change_of_volume_Å3_per_solute_atom": -8.6}, "ground_state": {"method": "r²SCAN", "program": "dft", "energy_above_hull_meV_per_atom": 19, "magnetic_order": "none"}, "notes_on_the_results": {"notes": ["Its heat of solution on Ge is −1.18 eV, counted from α-rhombohedral B (space group R-3m), so dissolving it gives off heat. That is for the growth of the host that favours the solute most, with a chemical potential, counted from the element at 0 K, of −1.24 eV for Ge, in equilibrium with elemental Ta. At saturation the heat on Ge is 0.83 eV, with chemical potentials, counted from the elements at 0 K, of −2.02 eV for B and −1.24 eV for Ge, in equilibrium with elemental Ta and solid Ta₅GeB₂ from the Materials Project. The higher the heat at saturation, the less dissolves there. The other elements' sites weren't calculated, and may be cheaper.", "Relaxing moves the nearest atoms: 9 Ta by 0.02 to 0.21 Å inwards. The B ends 0.12 Å off the site, and as nearest neighbours has 9 Ta at 2.44 to 2.78 Å. By the cell's stress and the host's bulk modulus, each atom of B would shrink the crystal by 8.6 Å³, or 50% of a mean atom's volume. For the fixed cell's strain, 0.04 eV has been taken off its energy there. This state has no moments, and no run started with one on the solute.", "No site between the atoms was calculated, and B usually prefers one in a metal. The cell was relaxed again after the B had been pushed 0.3 Å off its place, so that no symmetry could hold it. That gained no more than 0.02 eV. A lower form may still have been missed. Zero-point motion and the entropy of vibrations are left out.", "The remaining notes are on the crystal's structure and ground state.", "The crystal lies 19 meV per atom above another structure of this formula, one from the Materials Project in space group P4_2/n."]}, "run_times": {"this_property": ["Choice of a supercell: 2 s on 16 vCPUs (AMD EPYC).", "r²SCAN single point (16 atoms, 600 k-points): 93 s on 16 vCPUs (AMD EPYC).", "r²SCAN single point, 4 runs: from 71 s (16 atoms, 600 k-points) to 3.3 min (48 atoms, 200 k-points) on 16 vCPUs (AMD EPYC), summing to 7.5 min.", "r²SCAN relaxation in a fixed cell, 3 runs (48 atoms, 3×3×3 k-mesh): from 70 s (5 steps) to 79 s (6 steps) on 16 vCPUs (AMD EPYC), summing to 3.8 min.", "Together these used 3.4 vCPU-hours.", "Its runs, timed or not, include those on the perfect crystal, but not any shared ones behind its elements' energies and its competing phases."]}}